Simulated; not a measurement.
{"formula": "LaNbB4", "space_group": "P6/mmm", "property": "optical response and colour of a metal", "method": {"name": "r²SCAN", "program": "dft", "known_error": "In our tests on 21 metals, its reflectance near 633 nm missed the measured one by 4 percentage points in the median, but by 19 to 28 in copper, TiN and AuAl₂, and in an earlier test by 38 in VN."}, "notes": ["The spectrum is that of independent particles, without local fields or spin–orbit coupling. The free electrons' damping isn't calculated, but taken as 0.1 eV. The transitions between bands are smeared by 0.1 eV, and their lifetimes, which would smooth peaks and dips, are left out.", "A reflectance is a flat surface's at normal incidence, and the colour is that of its mirror reflection in daylight. They and ε are means over polarisations. The film is free-standing and has that mean ε, and the sunlight is AM1.5G. The sphere is far smaller than the wavelength, and a value for a range is a mean over photon energy. The dip is the lowest clear local minimum from 390 to 750 nm, and its place is only rough.", "r²SCAN misplaces the f levels of La, so the transitions from or to them are unreliable.", "The lowest plasmon is taken as the first energy at which ε₁ rises through zero with an ε₂ under 2, or under 5 if that zero is sharp. The strongest peak of energy loss can lie far higher. Over 8 eV ε₁ often grazes zero, so the plasmon can be many eV wide, and another zero could have counted. Its energy hasn't been tested against measurement."], "structure": {"cell": {"a": 3.149, "c": 7.843}, "sites": [["La", "1a", 0, 0, 0], ["Nb", "1b", 0, 0, 0.5], ["B", "4h", "1/3", "2/3", 0.2889]], "relaxed_in": "r²SCAN", "starting_structure": "a calculated one from the Open Quantum Materials Database"}, "values": {"unscreened_plasma_energy_of_free_electrons_eV": 4.32, "least_unscreened_plasma_energy_over_polarisations_eV": 3.24, "polarisation_of_plasmon_and_onset": "across c", "lowest_plasmon_eV": 17.8, "interband_onset_eV": null, "reflectance_percent": {"450 nm": 57, "550 nm": 53, "633 nm": 55, "650 nm": 55}, "permittivity_at_633_nm": {"ε1": 2.7, "ε2": 24}, "dip_in_reflectance": {"wavelength_nm": 530, "reflectance_percent": 53}, "interband_ε2": {"0.5 eV": 32, "0.75 eV": 33, "1 eV": 36, "1.25 eV": 32, "1.5 eV": 27, "2 eV": 24, "3 eV": 14, "5 eV": 10}, "colour_CIELAB": {"L*": 78, "a*": 2, "b*": -3, "C*": 3}, "sunlight_absorbed_by_an_opaque_piece_percent": 43, "daylight_through_a_10_nm_film_percent": 20, "width_of_hyperbolic_range_eV": 0.0, "absorption_of_a_small_sphere_in_water_um2_per_um3": {"400 to 700 nm": 12, "700 to 1350 nm": 4.3}, "mean_interband_ε2_from_800_to_2500_nm": 33}, "ground_state": {"method": "r²SCAN", "program": "dft", "energy_above_hull_meV_per_atom": 40, "magnetic_order": "none"}, "notes_on_the_results": {"notes": ["The free electrons' plasma energy is 4.32 eV (4.8 across c and 3.2 along c). The plasmon is given for light polarised across c, where the crystal conducts best. That polarisation's ε₁ first rises through zero at 0.76 eV, but with an ε₂ of 46 that is too damped to count as a plasmon. The lowest zero that is sharp, or has little loss, is the plasmon at 17.80 eV.", "Up to 8 eV, the mean ε₂ of the transitions between bands has local peaks of 36 at 1.0 eV and 15 at 4.0 eV. For light polarised across c, the ε₂ of the transitions between bands is already over 1 at 0.3 eV, the lowest energy that is looked at, so no onset is given. A clear window, in which it stays under 1 just above the plasmon, is looked for only where the plasmon lies under 5 eV.", "At 633 nm, by axis, ε is −0.41 + 28i across c and 9.0 + 17i along c. Depending on the polarisation, it reflects 59% across c and 46% along c, a contrast of 13 points.", "Between 0.5 and 5 eV, a small sphere of it in water absorbs with its most prominent peak at 3.36 eV, where its cross-section for each volume is 30 μm² per μm³ and ε is −1.7 + 10i for the polarisation that absorbs most. By 5 eV that cross-section has risen further, to 50. The sphere's plasmon needs ε₁ near −3.5 and a small ε₂.", "From 4.04 eV to 6.58 eV, ε₁ is negative for one polarisation and positive for another, and that is the widest of several such stretches. But to count as hyperbolic it has to be larger in size than ε₂ in both, and no such range is 0.05 eV wide. Within that stretch it comes nearest at 5.72 eV, where ε is −1.6 + 6.0i across c and 2.5 + 9.5i along c."]}, "run_times": {"this_property": ["r²SCAN single point with independent-particle optics (6 atoms, 1,176 k-points, 60 bands, k·p interpolation between the k-points): 43 s on 4 vCPUs (Intel Xeon)."]}}